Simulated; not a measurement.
{"formula": "BaCaPtGa", "space_group": "Amm2", "property": "orbital make-up of the electronic states", "method": {"name": "r²SCAN, with Löwdin's projections of the states", "program": "our DFT code", "known_error": "In our tests on 61 crystals, our DFT code and VASP agreed within 0.05 eV on a centre and 1 point on a share nine times in ten, but another choice of orbitals often changes a share by 10 to 60% of itself, and typically moves a centre by 0.1 eV, or by 0.3 for an early metal's d and 0.7 for a metal's p."}, "notes": ["Our DFT code projects the states on free atoms' orbitals, made orthogonal by Löwdin's method, and our own script averages over energy, so counts and shares are approximate.", "A shell's centre is the mean energy of the middle 80% of its filled states, over all its element's atoms, and its marks are the means around their 10% and 90% points. Its count includes its share of the bonds, so a formally empty shell has one too.", "Energies are from the Fermi level, and states are counted down to −12 eV, or −17 for Ba 5p, Ga 4s and Ga 4p. A shell may have gaps between its marks, so its centre is a mean and needn't be a level. Weight in a distant band can pull a mark far out, and the centre too.", "Densities of states are of both spins, and are converged to about 5%, except beside narrow peaks and in dips. Those at the Fermi level are averaged over about 0.1 eV, so beside a steep edge they take in its tail.", "The rest of the states lies in shells that aren't named, such as most elements' outer s, or in no orbital, as between the atoms. Most metals' empty p shells aren't projected on, so their neighbours' counts and shares take in part of that weight.", "The empty d shells of Ba and Ca are projected on for the shares, and not for the counts.", "The d shells of Ba and Ca are wide enough to take in part of the neighbours' states, so their weight at the Fermi level can be too high.", "These states are calculated without spin–orbit coupling, which would split Ba 5p and Pt 5d."], "values": {"filled_shells": {"Ba 5p": {"electrons_per_atom": 6.0, "centre_eV": -14.01, "lower_mark_eV": -14.1, "upper_mark_eV": -13.8}, "Pt 5d": {"electrons_per_atom": 9.3, "centre_eV": -3.26, "lower_mark_eV": -3.9, "upper_mark_eV": -2.3}, "Ga 4s": {"electrons_per_atom": 1.6, "centre_eV": -6.22, "lower_mark_eV": -7.6, "upper_mark_eV": -1.8}, "Ga 4p": {"electrons_per_atom": 2.8, "centre_eV": -2.12, "lower_mark_eV": -4.5, "upper_mark_eV": -0.3}}, "states_at_the_fermi_level_per_eV_per_atom": 0.57, "mean_states_per_eV_per_atom_in_ranges_from_the_fermi_level": {"−1.5 to 0 eV": 0.47, "−0.3 to 0 eV": 0.57, "0 to 0.3 eV": 0.64, "0 to 1.5 eV": 0.82}, "shares_at_the_fermi_level_percent": {"Ga 4p": 35, "Ba 5d": 24, "Ca 3d": 14, "Pt 5d": 9, "Ga 4s": 1, "the rest": 16}, "states_at_the_fermi_level_per_eV_per_atom_of_its_element": {"Ba 5d": 0.55, "Ca 3d": 0.31, "Pt 5d": 0.21, "Ga 4s": 0.032, "Ga 4p": 0.81}}, "structure": {"cell": {"a": 4.423, "b": 4.437, "c": 12.281}, "sites": [["Ba", "2a", 0, 0, 0], ["Ca", "2b", 0.5, 0, 0.2703], ["Pt", "2b", 0.5, 0, 0.6159], ["Ga", "2a", 0, 0, 0.7121]], "relaxed_in": "r²SCAN", "starting_structure": "a calculated one from the Alexandria database"}, "ground_state": {"method": "r²SCAN", "program": "our DFT code", "energy_above_hull_meV_per_atom": 86, "magnetic_order": "none"}, "notes_on_the_results": {"notes": ["Within 1.5 eV of the Fermi level the density of states, per eV and atom and averaged over about 0.1 eV, is highest (1.08) at +0.55 eV. Within 1.5 eV of the Fermi level it is lowest (0.33) at the lower end of that range."]}, "run_times": {"this_property": ["Our DFT code, r²SCAN single point with density of states, 2 runs (4 atoms, 648 k-points, 3,840-point k-mesh for the density of states): 25 to 30 s each on 16 vCPUs (AMD EPYC).", "Of these, the runs added for the analysis of the shells (methods run: r²SCAN) used 6.7 vCPU-minutes.", "Of these, the runs added for the analysis of the Fermi level (methods run: r²SCAN) used 8.0 vCPU-minutes.", "A calculation may also rest on runs that weren't added for it."]}}